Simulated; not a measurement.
{"formula": "Fe2O3", "space_group": "Cmcm", "property": "surface energy and band edges", "of": {"face": "(0 2 3)", "terminations": ["O (out of FeO2), with Fe at 1.08 Å beneath it as cut", "Fe, with 2 O at 0.45 Å, FeO3 (out of FeO4) at 0.60 Å and Fe at 1.10 Å beneath it as cut"]}, "method": {"name": "r²SCAN+U (U = 2.5 eV on Fe) on a slab", "program": "dft"}, "notes": ["The cut isn't flat, but goes round some atoms.", "The slab's two sides differ, so its energy and stress are their means, and any pair of numbers is in the order of the terminations.", "With a U, the d or f electrons at a face may have several states, and no other was sought.", "The slab is bare and stoichiometric. A learned potential (PET-OMat) chose its cut and starting positions, from which r²SCAN+U relaxed it, with its middle held.", "The remaining notes are on the crystal's structure and ground state.", "In our tests on oxides, the gap in r²SCAN with a U missed measured ones by 0.5 eV on average, and was about as often too wide as too narrow.", "r²SCAN+U can choose the wrong magnetic order, or give one to a crystal that really has none."], "structure": {"cell": {"a": 2.816, "b": 9.438, "c": 7.19}, "sites": [["Fe", "4a", 0, 0, 0], ["Fe", "4c", 0, 0.2461, 0.25], ["O", "4c", 0, 0.8963, 0.25], ["O", "8f", 0, 0.3616, 0.5761]], "relaxed_in": "r²SCAN+U (U = 2.5 eV on Fe)", "starting_structure": "a calculated one from the Materials Project", "slab": {"atoms": 80, "thickness_A": 17.1, "surface_cell": {"a": 2.82, "b": 15.94, "gamma": 84.9}}}, "values": {"mean_surface_energy_J_per_m2": null, "ionisation_energy_eV": null, "electron_affinity_eV": null}, "ground_state": {"method": "r²SCAN+U", "program": "dft", "energy_above_hull_meV_per_atom": 176, "magnetic_order": "ferrimagnetic"}, "notes_on_the_results": {"notes": ["The slab, or the cell that it's set against, may not have kept the crystal's state of spins and orbitals, since the slab has under a quarter of that cell's gap. More than 3.5 Å below the face, neighbouring atoms move 0.5 Å against each other as the slab relaxes, so it may no longer be a piece of this crystal. So its figures are unreliable, and none is given as a value.", "The cut breaks 20.1 Fe–O (2.05 to 2.14 Å) bonds per nm², besides 6.7 Fe–O (2.59 Å) contacts, for the two new faces together.", "The remaining notes are on the crystal's structure and ground state.", "The crystal lies 176 meV per atom above another structure of this formula, a measured one (COD 2101167) in space group R-3c.", "Its opposed Fe moments are equal, as in an antiferromagnet, and it counts as ferrimagnetic only because no symmetry relates their sites."], "on_the_method": {"known_error": "None applies, since it gives no value."}}, "run_times": {"this_property": ["The learned potential PET-OMat, first guess at the structure, which DFT may not use (10 atoms): 15 s on 4 vCPUs (AMD EPYC).", "The learned potential PET-OMat, screening and relaxations of candidate slabs, 3 runs (at most 96 atoms): from 64 s (1 face) to 4.9 min (13 faces) on 16 vCPUs, summing to 7.3 min.", "r²SCAN+U relaxation in a fixed cell (40 atoms, 12 k-points, spin-polarised, cell with vacuum, 6 steps): 2.6 min on 4 vCPUs (Intel Xeon 6975P-C).", "r²SCAN+U single point, 3 runs (spin-polarised): from 10 s (10 atoms, 144 k-points) to 52 s (40 atoms, 16 k-points, cell with vacuum) on 4 vCPUs, summing to 86 s.", "r²SCAN+U single point (10 atoms, 2,480 k-points, spin-polarised): 91 s on 16 vCPUs (AMD EPYC).", "r²SCAN+U relaxation in a fixed cell, 9 runs (spin-polarised, cell with vacuum): from 26 s (40 atoms, 12 k-points, 6 steps) to 26 min (80 atoms, 39 k-points, 10 steps) on 16 vCPUs, summing to 55 min.", "r²SCAN+U single point, 15 runs (spin-polarised): from 19 s (40 atoms, 12 k-points, cell with vacuum) to 25 min (50 atoms, 80 k-points, cell with vacuum) on 16 vCPUs, summing to 1.7 h.", "r²SCAN+U single point, 2 runs (10 atoms, spin-polarised): 17 s (256 k-points) and 23 s (192 k-points) on 4 vCPUs (Intel Xeon).", "r²SCAN+U single point with band energies, 2 runs (60 atoms, bands at 27 k-points, spin-polarised, cell with vacuum): 2.0 min (16 k-points) and 5.3 min (30 k-points) on 16 vCPUs (Intel Xeon).", "r²SCAN+U single point with band energies (10 atoms, 96 k-points, bands at 1 k-point, spin-polarised): 11 s on 4 vCPUs (Intel Xeon).", "HSE06 single point with band energies (10 atoms, 96 k-points, bands at 4 k-points, spin-polarised): 20 s on 16 vCPUs (AMD EPYC).", "HSE06 single point, 3 runs (spin-polarised, cell with vacuum): from 2.4 min (20 atoms, 64 k-points) to 4.1 min (40 atoms, 10 k-points) on 16 vCPUs (Intel Xeon), summing to 10 min.", "Together these used 49 vCPU-hours.", "These runs were for 4 cuts of its faces together."]}}